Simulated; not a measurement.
{"material": "amorphous SiO₂/largely crystalline HfO₂ with an oxide layer of 50% Mg and 50% Nb, at 10.9×10¹⁴ cations/cm²", "family": "thinner and thicker dipole layers between amorphous silica and largely crystalline hafnia", "design": {"dopant": "Mg", "codopant": "Nb", "share": 50, "cations": 12}, "added_cations_1e14_per_cm2": {"Mg": 5.44, "Nb": 5.44}, "method": "Learned potentials made this structure. NEP89 quenched the two films, and PET-MAD relaxed them, and then, with every mass set to 25 u, melted the middle of the stack at 5000 K, held it at 3200 K for 4.5 ps, cooled it to 1400 K in 9 ps and then to 100 K, and relaxed it. r²SCAN at 500 eV (PAW, Γ point, dipole correction) then relaxed it for up to 12 steps, towards 0.12 eV/Å. Atoms tagged 0 stayed where the potentials put them, and those tagged 2 moved as one body. The undoped stacks' and crystalline oxides' values were calculated beforehand in the DFT code, with the same PAW files. A threshold shift is the vacuum step of a blank, which is the same stack with a layer of HfO₂, less this stack's. The blank's layer has as many cations as this one. What HSE06 adds to the blank is taken from a blank with eight. No cell was tested for whether bonds still join the silica to the hafnia.", "check_against_measurements": "At this dose the method failed its check. With La, Al and Y, mean shifts from the blank were 0.37 V off, where predicting no shift gives 0.29, though the three came out in the measured order. From the stack with no layer, which wasn't the check's zero, they were 0.20 V off. The measured values were interpolated or scaled from other doses, and the other elements and quantities are unchecked at this one. Measured with Mg alone, in other stacks: −0.2 V (Ritzenthaler et al., ICICDT 2015) and −0.5 V (Sato et al., VLSI Symposium 2008), both at unknown doses. No measured shift was compared for Nb.", "limits": "There is no silicon channel, gate metal or fixed charge, and the layer was put at the interface by hand. The potentials have no explicit long-range electrostatics. PET-MAD's energies favour large dipoles more than r²SCAN's do, so it probably exaggerates differences between layers. The slab's free faces can set its gap. The melt's height is fixed by an assumed volume for each oxide, which the added thickness mostly repeats.", "note": "This is one small glass. Its step scatters from glass to glass by 0.6 to 1.2 V, depending on the layer, so only the mean of many is a prediction. A state's shares are as the DFT code divides it among the atoms, and another division would give other shares.", "zero_of_the_shifts": "The blank only adds HfO₂ to HfO₂, which should shift nothing, yet its vacuum step lies 0.41 ± 0.05 V from that of the stack with no layer, for an unknown cause. So the zero of these shifts is unsure by about that much, and those from the blank were mostly more negative than the measured ones. This layer's mean shift is negative from the blank and positive from the stack with no layer, so the calculation doesn't show which way it moves a threshold.", "threshold_shift_of_all_cells_V": {"mean": -0.16, "standard_error": 0.075, "cells": 128, "mean_from_the_stack_with_no_layer": 0.25}, "r2SCAN": {"vacuum_step_hafnia_less_silica_eV": -1.512, "slab_gap_eV": 3.627, "highest_filled_state_shares": {"Si": 0.04, "O": 0.94, "Hf": 0.0, "Nb": 0.0, "Mg": 0.01}, "lowest_empty_state_shares": {"Si": 0.0, "O": 0.33, "Hf": 0.05, "Nb": 0.61, "Mg": 0.01}, "threshold_shift_V": -0.211, "largest_force_left_eV_per_angstrom": 0.119, "dopants": {"Mg": {"effective_coordination_number": 4.61, "oxygen_bond_angstrom": 2.049, "share_of_its_oxygens_on_Si": 0.38, "share_of_its_oxygens_on_Hf": 0.29}, "Nb": {"effective_coordination_number": 4.3, "oxygen_bond_angstrom": 1.901, "share_of_its_oxygens_on_Si": 0.35, "share_of_its_oxygens_on_Hf": 0.27}}, "Si_O_Si_bridges": 40, "oxygens_on_one_Si": 16, "O_O_bonds": 0}, "structure_from_the_learned_potentials": {"cell_angstrom": [10.5, 10.5, 30.0], "elements": "Si Si O O Si O O Si O Si Si Si O O O O Si Si O O O O Si O O O O O Si O Si O O O O O Si O Si O Si O O O O O O O O O Si O Si Si Si Si O Si O O O O O Si Si O O O O O O Si O O O O O O Hf O O O O O Hf O O Hf O Hf O O Hf O O O Hf Hf O Hf Hf O O Hf O O O O Hf Hf O Hf Hf Hf O O O O Hf O O O O O O O Hf O Hf Hf O O Hf O O O O Hf Hf Hf O Hf O O O O O O Nb O O O O Nb O Nb O Nb O O O O Mg O O O O Nb Mg O O Mg Nb Mg Mg Mg O", "tags": "100111101110010111010010101001011010100111000111111010001110000100111010112212212112222221111121121222211212222121211112221111112122212121211122111111111111111111111111111111111", "positions_angstrom": [[1.546, 6.078, 12.156], [10.06, 7.42, 6.286], [2.42, 7.739, 7.424], [3.758, 8.071, 9.763], [8.453, 9.179, 17.533], [0.788, 3.272, 9.612], [6.707, 4.083, 10.621], [6.4, 3.985, 6.832], [5.498, 10.441, 10.712], [1.959, 0.604, 12.107], [10.419, 2.412, 13.379], [7.18, 6.887, 5.98], [9.618, 8.591, 7.338], [7.74, 1.244, 10.667], [2.889, 2.609, 8.349], [0.772, 9.287, 9.77], [10.329, 3.825, 10.769], [7.685, 4.855, 9.558], [6.654, 5.325, 5.89], [0.565, 4.915, 11.686], [2.307, 5.9, 5.629], [6.117, 7.909, 5.249], [5.22, 4.515, 11.091], [0.992, 3.598, 6.823], [4.183, 4.063, 9.971], [8.722, 7.001, 5.42], [7.046, 8.303, 17.238], [6.251, 1.048, 8.396], [8.091, 9.01, 7.703], [8.235, 2.759, 16.205], [3.432, 8.661, 8.275], [2.135, 0.866, 10.524], [8.697, 10.392, 16.526], [0.709, 1.144, 8.27], [9.166, 4.439, 9.906], [4.889, 4.062, 7.402], [7.956, 7.425, 11.243], [2.571, 5.163, 8.103], [4.986, 8.916, 5.874], [3.42, 0.225, 12.745], [1.557, 0.109, 9.211], [9.722, 8.149, 17.7], [0.806, 8.001, 5.382], [0.138, 6.085, 7.047], [6.625, 2.439, 6.251], [6.643, 2.888, 14.105], [7.647, 9.515, 9.177], [8.291, 6.522, 12.579], [9.665, 2.867, 11.959], [7.692, 6.46, 9.948], [4.007, 7.137, 11.06], [2.778, 10.134, 8.267], [0.251, 8.819, 11.256], [1.266, 2.675, 8.158], [3.678, 4.028, 8.469], [6.469, 0.862, 6.772], [5.283, 6.137, 11.067], [5.095, 3.453, 14.048], [0.31, 1.431, 16.881], [7.447, 4.266, 8.032], [7.717, 10.283, 6.716], [4.834, 8.659, 7.48], [3.55, 8.438, 5.188], [6.839, 0.347, 9.752], [1.484, 5.181, 6.877], [7.299, 7.582, 7.466], [1.392, 1.934, 12.869], [9.208, 8.444, 11.074], [9.277, 8.617, 14.553], [5.354, 0.035, 5.847], [4.781, 3.854, 12.489], [2.321, 7.546, 5.81], [0.317, 6.218, 19.133], [10.471, 9.995, 19.176], [3.643, 4.428, 24.761], [6.089, 7.922, 24.809], [7.877, 1.008, 21.167], [6.408, 6.171, 22.997], [7.525, 0.923, 23.277], [2.634, 2.644, 19.224], [3.688, 6.167, 22.801], [2.426, 9.709, 19.198], [0.092, 4.346, 17.212], [8.942, 9.67, 22.8], [7.526, 4.422, 23.283], [8.896, 7.923, 24.758], [3.642, 0.923, 24.752], [2.277, 7.92, 23.279], [6.084, 0.918, 24.802], [1.355, 4.401, 19.442], [4.981, 0.891, 20.465], [4.466, 7.3, 16.345], [9.095, 9.909, 20.739], [7.767, 7.895, 21.119], [8.89, 0.925, 24.753], [6.715, 8.401, 11.665], [0.94, 8.208, 19.288], [10.19, 6.17, 24.386], [8.026, 6.167, 19.073], [2.277, 4.422, 23.283], [4.942, 9.668, 24.38], [6.407, 2.673, 22.995], [1.162, 9.671, 22.999], [6.761, 4.522, 19.267], [1.616, 0.115, 14.849], [6.087, 4.418, 24.812], [2.969, 5.638, 18.784], [8.936, 2.676, 22.801], [4.939, 6.169, 24.388], [2.274, 0.922, 23.281], [3.687, 2.678, 22.802], [9.284, 6.207, 20.717], [7.528, 7.92, 23.282], [3.972, 2.534, 20.731], [1.158, 6.17, 22.992], [10.401, 1.029, 21.071], [2.048, 5.774, 13.681], [5.059, 9.197, 18.687], [9.132, 2.688, 20.742], [8.894, 4.428, 24.758], [3.69, 9.668, 22.796], [1.157, 2.671, 22.991], [8.26, 5.866, 15.718], [5.077, 7.941, 20.878], [2.561, 4.524, 21.119], [10.361, 4.459, 20.889], [1.318, 0.969, 19.579], [2.488, 7.684, 20.821], [10.189, 9.67, 24.388], [3.912, 6.176, 20.579], [0.839, 7.918, 24.808], [0.833, 0.922, 24.81], [4.939, 2.671, 24.387], [5.407, 6.264, 18.99], [0.837, 4.418, 24.809], [5.974, 4.306, 17.412], [3.646, 7.921, 24.751], [3.973, 9.667, 20.522], [10.188, 2.671, 24.385], [6.576, 7.927, 19.42], [2.76, 4.606, 16.299], [4.358, 5.508, 17.16], [6.413, 9.669, 22.989], [8.936, 6.173, 22.8], [6.137, 0.219, 16.247], [2.8, 6.079, 11.166], [9.336, 1.339, 13.957], [6.443, 7.837, 14.321], [5.486, 9.649, 12.413], [4.16, 7.99, 12.439], [4.446, 9.388, 14.631], [10.265, 8.063, 20.859], [7.814, 4.457, 21.138], [9.655, 2.702, 17.365], [6.604, 0.268, 13.313], [5.165, 9.313, 16.705], [2.546, 0.88, 21.188], [1.261, 4.99, 15.302], [3.585, 10.46, 16.737], [0.123, 2.653, 19.222], [4.045, 2.312, 14.613], [0.714, 10.034, 12.237], [10.185, 10.346, 15.216], [0.554, 6.5, 15.874], [0.161, 3.642, 14.413], [7.932, 9.563, 19.085], [0.9, 7.53, 11.979], [3.354, 0.477, 14.909], [7.772, 1.828, 12.457], [8.164, 3.037, 18.925], [5.13, 4.863, 14.934], [9.605, 6.233, 17.282], [8.151, 7.224, 14.378], [7.525, 1.141, 15.229], [7.056, 4.256, 15.695], [4.572, 7.24, 14.336], [5.128, 4.166, 20.423]]}, "structure_after_r2SCAN": {"cell_angstrom": [10.5, 10.5, 30.0], "elements": "Si Si O O Si O O Si O Si Si Si O O O O Si Si O O O O Si O O O O O Si O Si O O O O O Si O Si O Si O O O O O O O O O Si O Si Si Si Si O Si O O O O O Si Si O O O O O O Si O O O O O O Hf O O O O O Hf O O Hf O Hf O O Hf O O O Hf Hf O Hf Hf O O Hf O O O O Hf Hf O Hf Hf Hf O O O O Hf O O O O O O O Hf O Hf Hf O O Hf O O O O Hf Hf Hf O Hf O O O O O O Nb O O O O Nb O Nb O Nb O O O O Mg O O O O Nb Mg O O Mg Nb Mg Mg Mg O", "tags": "100111101110010111010010101001011010100111000111111010001110000100111010112212212112222221111121121222211212222121211112221111112122212121211122111111111111111111111111111111111", "positions_angstrom": [[1.67, 6.158, 12.051], [10.06, 7.42, 6.286], [2.42, 7.739, 7.424], [3.797, 8.162, 9.764], [8.712, 9.41, 17.224], [0.854, 3.291, 9.618], [6.815, 4.133, 10.618], [6.4, 3.985, 6.832], [5.606, 10.464, 10.779], [1.961, 0.71, 12.055], [10.472, 2.598, 13.256], [7.18, 6.887, 5.98], [9.618, 8.591, 7.338], [7.841, 1.303, 10.556], [2.889, 2.609, 8.349], [0.809, 9.31, 9.783], [10.379, 3.968, 10.678], [7.748, 4.894, 9.505], [6.654, 5.325, 5.89], [0.581, 5.115, 11.546], [2.307, 5.9, 5.629], [6.117, 7.909, 5.249], [5.306, 4.58, 11.005], [0.992, 3.598, 6.823], [4.255, 4.059, 9.937], [8.722, 7.001, 5.42], [7.316, 8.504, 16.923], [6.251, 1.048, 8.396], [8.091, 9.01, 7.703], [8.48, 2.877, 16.012], [3.432, 8.661, 8.275], [2.15, 0.9, 10.479], [9.028, 10.536, 16.139], [0.709, 1.144, 8.27], [9.262, 4.522, 9.727], [4.889, 4.062, 7.402], [8.023, 7.418, 11.173], [2.571, 5.163, 8.103], [4.986, 8.916, 5.874], [3.402, 0.35, 12.702], [1.569, 0.122, 9.192], [9.967, 8.39, 17.444], [0.806, 8.001, 5.382], [0.138, 6.085, 7.047], [6.625, 2.439, 6.251], [6.744, 3.052, 13.984], [7.678, 9.517, 9.18], [8.264, 6.451, 12.499], [9.671, 3.084, 11.882], [7.759, 6.498, 9.863], [4.097, 7.197, 11.01], [2.778, 10.134, 8.267], [0.327, 8.857, 11.269], [1.266, 2.675, 8.158], [3.678, 4.028, 8.469], [6.469, 0.862, 6.772], [5.37, 6.197, 10.927], [5.202, 3.618, 13.941], [0.649, 1.689, 17.085], [7.447, 4.266, 8.032], [7.717, 10.283, 6.716], [4.834, 8.659, 7.48], [3.55, 8.438, 5.188], [6.878, 0.361, 9.748], [1.484, 5.181, 6.877], [7.299, 7.582, 7.466], [1.414, 2.093, 12.714], [9.324, 8.372, 11.072], [9.383, 8.59, 14.205], [5.354, 0.035, 5.847], [4.832, 3.97, 12.404], [2.321, 7.546, 5.81], [0.533, 6.513, 18.872], [10.673, 10.256, 18.909], [3.856, 4.77, 24.472], [6.301, 8.264, 24.52], [8.086, 1.337, 20.876], [6.621, 6.512, 22.708], [7.738, 1.264, 22.988], [2.859, 3.013, 18.916], [3.9, 6.509, 22.512], [2.632, 10.025, 18.889], [0.203, 4.605, 16.955], [9.154, 10.012, 22.511], [7.738, 4.763, 22.994], [9.108, 8.264, 24.469], [3.855, 1.265, 24.463], [2.489, 8.261, 22.99], [6.296, 1.26, 24.513], [1.585, 4.75, 19.268], [5.185, 1.197, 20.101], [4.636, 7.472, 16.128], [9.295, 10.221, 20.438], [7.979, 8.235, 20.82], [9.102, 1.266, 24.464], [6.837, 8.42, 11.598], [1.164, 8.513, 19.016], [10.402, 6.512, 24.097], [8.258, 6.442, 18.787], [2.489, 4.763, 22.994], [5.154, 10.01, 24.091], [6.62, 3.014, 22.706], [1.374, 10.013, 22.71], [6.958, 4.818, 19.038], [1.667, 0.36, 14.799], [6.3, 4.759, 24.523], [3.188, 6.0, 18.583], [9.148, 3.017, 22.512], [5.152, 6.51, 24.099], [2.486, 1.264, 22.992], [3.899, 3.02, 22.513], [9.509, 6.537, 20.446], [7.741, 8.262, 22.993], [4.16, 2.817, 20.426], [1.37, 6.511, 22.702], [10.597, 1.339, 20.722], [2.218, 5.774, 13.531], [5.27, 9.424, 18.379], [9.361, 3.013, 20.499], [9.106, 4.77, 24.469], [3.902, 10.01, 22.507], [1.369, 3.012, 22.702], [8.349, 5.993, 15.579], [5.306, 8.269, 20.596], [2.789, 4.858, 20.878], [10.58, 4.831, 20.717], [1.484, 1.298, 19.165], [2.717, 8.033, 20.57], [10.401, 10.011, 24.099], [4.16, 6.518, 20.344], [1.051, 8.26, 24.519], [1.045, 1.264, 24.521], [5.151, 3.012, 24.098], [5.661, 6.534, 18.744], [1.049, 4.76, 24.52], [6.125, 4.471, 17.224], [3.858, 8.263, 24.462], [4.164, 9.99, 20.208], [10.4, 3.013, 24.096], [6.802, 8.222, 19.124], [2.889, 4.853, 16.18], [4.531, 5.72, 16.995], [6.625, 10.011, 22.7], [9.148, 6.514, 22.511], [6.398, 0.415, 16.077], [2.893, 6.124, 11.035], [9.428, 1.463, 13.755], [6.483, 8.043, 14.141], [5.696, 9.656, 12.501], [4.266, 7.996, 12.407], [4.652, 9.669, 14.421], [10.483, 8.374, 20.59], [8.016, 4.778, 20.862], [9.858, 2.949, 17.222], [6.856, 0.354, 13.233], [5.405, 9.499, 16.403], [2.745, 1.226, 20.866], [1.37, 5.159, 15.18], [3.797, 10.621, 16.506], [0.353, 3.091, 19.068], [4.14, 2.523, 14.536], [0.7, 10.129, 12.257], [10.304, 10.282, 14.603], [0.668, 6.717, 15.598], [0.252, 3.782, 14.317], [8.156, 9.86, 18.742], [1.106, 7.659, 12.008], [3.42, 0.698, 14.748], [7.832, 1.985, 12.303], [8.403, 3.337, 18.66], [5.256, 5.077, 14.752], [9.753, 6.482, 17.087], [8.168, 7.288, 14.221], [7.789, 1.268, 15.045], [7.23, 4.33, 15.56], [4.723, 7.091, 14.166], [5.328, 4.478, 20.188]]}, "run_times": ["melt and quench of 2 cells with the learned potential PET-MAD, 64 runs (177 atoms): 2,523 to 6,088 s each on 4 vCPUs (AMD EPYC, Intel Xeon).", "r²SCAN relaxation, 128 runs (177 atoms): 108 to 919 s each on 16 vCPUs (AMD EPYC, Intel Xeon).", "HSE06 single point, 4 runs (177 atoms): 481 to 632 s each on 16 vCPUs (AMD EPYC)."]}